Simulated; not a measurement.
{"series": "XPS lines: H at the O vacancy of amorphous Al₂O₃ in a stack of amorphous Al₂O₃ on amorphous InGaZn₄O₇, by its depth at interface 1, amorphous InGaZn₄O₇ under amorphous Al₂O₃", "what_changes": "its depth, and with it the local bonds and strain, which differ from site to site. The atom with the hole differs too, as each member says", "about": "These values are gathered from the members' own records, and the series may have further members that aren't given here. A pair of members is compared in the methods that have both. The methods disagree on it if two put it in opposite orders, each by more than any stated margin, and it's otherwise too close to tell if one is within that margin. Signs are counted likewise. A percentage is null where the mean size is within the margin. Agreement between methods doesn't show that they're right.", "quantities": [{"quantity": "the change that the defect makes in an atom's Al 2p binding energy, in eV, with the defect in charge +3", "methods_and_checks": ["XPS binding energies by ΔSCF in VASP 6.6.1, with plane waves to 420 eV and PAW potentials, in the screened hybrid HSE06, the meta-GGA r²SCAN and the GGA PBEsol, each self-consistent. A binding energy is the total energy with one core electron taken from one atom, less the ground state's, with the atoms held. The valence electrons relax about the hole. The hole is spherical and has no spin, and the other core electrons are frozen, so there are no multiplets, spin–orbit splittings, satellites or widths. The structures were relaxed beforehand in our DFT code's HSE06. The runs have the one k-point (¼, ¼, ¼). The electron leaves the cell, and the hole's periodic images are removed by this study's own solution of Komsa and Pasquarello's model, with the layers' calculated optical permittivities. That leaves a lone hole at its nearest interface, with the thick layer on each side going on for ever, and with any layer of under 8.5 Å between them as it is. No layer has free carriers. The defect has the lowest form that a search found near its site, from starts that were built by rule or proposed by learned potentials. It's named as it was built, and its bonds show what it became. Only a few of the added and near atoms have a hole. Most near ones were picked for a bond to an added atom or for the largest change of their potential in our DFT code, so they aren't typical. Each charge has the spin that a search for lower electronic states found in our DFT code, and keeps it with the hole. Of the charges that stayed at the defect, those given are up to three that HSE06 has lowest as the Fermi level crosses the upper half of the gap of amorphous InGaZn₄O₇, with the one at its top, and the neutral one of a bare O vacancy. None under −4 was tried, and those over +4 only for some impurities and added protons. The defect's own images are removed by that model too, with static permittivities, and its cell is lined up with the clean stack at the far atoms. Each binding energy is calculated as a difference from the same line in a gas, and put on an absolute scale by the measured Al 2p at 79.33 eV in Al(C₅H₇O₂)₃ (as given in Schaaf, Lawrence Berkeley Laboratory preprint LBL-4176, 1975, on an old scale that is probably about 0.2 eV low). A shift uses no measured value. The valence edge of amorphous InGaZn₄O₇ is its bulk's, at the layer's middle in the clean stack, in each functional's own bands, and a crystal's includes spin–orbit coupling. Its distance from this cell's last filled level is our DFT code's, with r²SCAN's for PBEsol. A measurement from the Fermi level is higher by that level's height over the edge. Against measurements, this study's HSE06 values (r²SCAN's at metals) were off on average by 0.32 eV (28.4%) in 55 shifts of atoms at interfaces or defects (with the right sign in 50 of the 51 of 0.3 eV or more), 0.33 eV (12.1%) in 16 shifts between layers (with the right sign in 16 of the 16 of 0.3 eV or more) and 0.42 eV (42% of a typical shift of 1 eV) in 38 lines counted from another element's or from a metal's Fermi level. Our marks are 25% with nine right signs in ten for each of the first two groups, and 0.5 eV for the third. By those, the first misses. Without GeO₂'s values, whose miss led us to change Ge's PAW file, the first group was 0.29 eV (26.6%) off, and the first misses. 49 more measured values have no calculated one. A measured peak's assignment to a bonding is itself often inferred, and some were measured on another shell, as Ga's and Ge's 3d. As a test of the frozen core, HSE06's shifts between gas molecules were set against all-electron ΔSCF in PySCF: Al 2p was, on average over 2 shifts, 0.15 eV (12%) off. Each value is one atom's, in one small model, and atoms of one bonding differ by a few tenths of an eV in a glass. The core is frozen but for the hole."], "members": [{"member": "a vacancy of O, with H (built at O101), 2.6 Å into the amorphous Al₂O₃ from interface 1: Al144, 4.6 Å from the defect's centre, with bonds to five O", "note": "With the defect in charge +3, the passivant has left the vacancy's neighbours, and bonds only to O257; H274 lies 3.4 Å from the site of O101, on which it was put; 11 bonds beyond the defect's own atoms have formed or broken, so the changes include a rearrangement of the stack."}, {"member": "a vacancy of O, with H (built at O250), 4.4 Å into the amorphous Al₂O₃ from interface 1: Al174, 3.4 Å from the defect's centre, with bonds to four O", "note": "With the defect in charge +3, the passivant has left the vacancy's neighbours, and bonds only to O73; the vacancy has moved or spread from the site that is named; H274 lies 2.8 Å from the site of O250, on which it was put; 29 bonds beyond the defect's own atoms have formed or broken, so the changes include a rearrangement of the stack."}, {"member": "a vacancy of O, with H (built at O250), 4.4 Å into the amorphous Al₂O₃ from interface 1: Al190, 3.2 Å from the defect's centre, with bonds to four O", "note": "With the defect in charge +3, the passivant has left the vacancy's neighbours, and bonds only to O73; the vacancy has moved or spread from the site that is named; H274 lies 2.8 Å from the site of O250, on which it was put; 29 bonds beyond the defect's own atoms have formed or broken, so the changes include a rearrangement of the stack.", "PBEsol": 1.0}]}, {"quantity": "the change that the defect makes in an atom's O 1s binding energy, in eV, with the defect in charge +3", "methods_and_checks": ["XPS binding energies by ΔSCF in VASP 6.6.1, with plane waves to 420 eV and PAW potentials, in the screened hybrid HSE06, the meta-GGA r²SCAN and the GGA PBEsol, each self-consistent. A binding energy is the total energy with one core electron taken from one atom, less the ground state's, with the atoms held. The valence electrons relax about the hole. The hole is spherical and has no spin, and the other core electrons are frozen, so there are no multiplets, spin–orbit splittings, satellites or widths. The structures were relaxed beforehand in our DFT code's HSE06. The runs have the one k-point (¼, ¼, ¼). The electron leaves the cell, and the hole's periodic images are removed by this study's own solution of Komsa and Pasquarello's model, with the layers' calculated optical permittivities. That leaves a lone hole at its nearest interface, with the thick layer on each side going on for ever, and with any layer of under 8.5 Å between them as it is. No layer has free carriers. The defect has the lowest form that a search found near its site, from starts that were built by rule or proposed by learned potentials. It's named as it was built, and its bonds show what it became. Only a few of the added and near atoms have a hole. Most near ones were picked for a bond to an added atom or for the largest change of their potential in our DFT code, so they aren't typical. Each charge has the spin that a search for lower electronic states found in our DFT code, and keeps it with the hole. Of the charges that stayed at the defect, those given are up to three that HSE06 has lowest as the Fermi level crosses the upper half of the gap of amorphous InGaZn₄O₇, with the one at its top, and the neutral one of a bare O vacancy. None under −4 was tried, and those over +4 only for some impurities and added protons. The defect's own images are removed by that model too, with static permittivities, and its cell is lined up with the clean stack at the far atoms. Each binding energy is calculated as a difference from the same line in a gas, and put on an absolute scale by the measured O 1s at 539.9 eV in H₂O (as given in Huang, J. Chem. Theory Comput., 20, 7990, 2024). A shift uses no measured value. The valence edge of amorphous InGaZn₄O₇ is its bulk's, at the layer's middle in the clean stack, in each functional's own bands, and a crystal's includes spin–orbit coupling. Its distance from this cell's last filled level is our DFT code's, with r²SCAN's for PBEsol. A measurement from the Fermi level is higher by that level's height over the edge. Against measurements, this study's HSE06 values (r²SCAN's at metals) were off on average by 0.32 eV (28.4%) in 55 shifts of atoms at interfaces or defects (with the right sign in 50 of the 51 of 0.3 eV or more), 0.33 eV (12.1%) in 16 shifts between layers (with the right sign in 16 of the 16 of 0.3 eV or more) and 0.42 eV (42% of a typical shift of 1 eV) in 38 lines counted from another element's or from a metal's Fermi level. Our marks are 25% with nine right signs in ten for each of the first two groups, and 0.5 eV for the third. By those, the first misses. Without GeO₂'s values, whose miss led us to change Ge's PAW file, the first group was 0.29 eV (26.6%) off, and the first misses. 49 more measured values have no calculated one. A measured peak's assignment to a bonding is itself often inferred, and some were measured on another shell, as Ga's and Ge's 3d. Of the shifts in the first two groups, O's 12 were 0.50 eV (32.1%) off. As a test of the frozen core, HSE06's shifts between gas molecules were set against all-electron ΔSCF in PySCF: O 1s was, on average over 15 shifts, 0.02 eV (1%) off. Each value is one atom's, in one small model, and atoms of one bonding differ by a few tenths of an eV in a glass. The core is frozen but for the hole."], "members": [{"member": "a vacancy of O, with H (built at O101), 2.6 Å into the amorphous Al₂O₃ from interface 1: O257, bonded to the added H, with bonds to two Al and one H", "note": "With the defect in charge +3, the passivant has left the vacancy's neighbours, and bonds only to O257; H274 lies 3.4 Å from the site of O101, on which it was put; 11 bonds beyond the defect's own atoms have formed or broken, so the changes include a rearrangement of the stack."}, {"member": "a vacancy of O, with H (built at O101), 2.6 Å into the amorphous Al₂O₃ from interface 1: O262, 2.7 Å from the defect's centre, with bonds to three Al", "note": "With the defect in charge +3, the passivant has left the vacancy's neighbours, and bonds only to O257; H274 lies 3.4 Å from the site of O101, on which it was put; 11 bonds beyond the defect's own atoms have formed or broken, so the changes include a rearrangement of the stack."}, {"member": "a vacancy of O, with H (built at O250), 4.4 Å into the amorphous Al₂O₃ from interface 1: O73, bonded to the added H, with bonds to two Al and one H", "note": "With the defect in charge +3, the passivant has left the vacancy's neighbours, and bonds only to O73; the vacancy has moved or spread from the site that is named; H274 lies 2.8 Å from the site of O250, on which it was put; 29 bonds beyond the defect's own atoms have formed or broken, so the changes include a rearrangement of the stack."}]}]}